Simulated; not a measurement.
{"formula": "LaCu2AlGe", "space_group": "P4/nmm", "property": "optical response and colour of a metal", "method": {"name": "r²SCAN", "program": "dft", "known_error": "In our tests on 21 metals, its reflectance near 633 nm missed the measured one by 4 percentage points in the median, but by 19 to 28 in copper, TiN and AuAl₂, and in an earlier test by 38 in VN."}, "notes": ["The spectrum is that of independent particles, without local fields or spin–orbit coupling. The free electrons' damping isn't calculated, but taken as 0.1 eV. The transitions between bands are smeared by 0.1 eV, and their lifetimes, which would smooth peaks and dips, are left out.", "A reflectance is a flat surface's at normal incidence, and the colour is that of its mirror reflection in daylight. They and ε are means over polarisations. The film is free-standing and has that mean ε, and the sunlight is AM1.5G. The sphere is far smaller than the wavelength, and a value for a range is a mean over photon energy.", "r²SCAN puts the filled d bands of Cu too high, so any transitions from them begin too low, in a true metal by some tenths of an eV. r²SCAN misplaces the f levels of La, so the transitions from or to them are unreliable.", "The lowest plasmon is taken as the first energy at which ε₁ rises through zero with an ε₂ under 2, or under 5 if that zero is sharp. The strongest peak of energy loss can lie far higher. Over 8 eV ε₁ often grazes zero, so the plasmon can be many eV wide, and another zero could have counted. Its energy hasn't been tested against measurement."], "structure": {"origin_choice": 2, "cell": {"a": 4.206, "c": 10.324}, "sites": [["La", "2c", 0.25, 0.25, 0.2386], ["Cu", "2a", 0.75, 0.25, 0], ["Cu", "2c", 0.25, 0.25, 0.6335], ["Al", "2b", 0.75, 0.25, 0.5], ["Ge", "2c", 0.25, 0.25, 0.871]], "relaxed_in": "r²SCAN", "starting_structure": "a guess, made by putting other elements into a known structure and scaling its cell"}, "values": {"unscreened_plasma_energy_of_free_electrons_eV": 4.8, "least_unscreened_plasma_energy_over_polarisations_eV": 4.39, "polarisation_of_plasmon_and_onset": "across c", "lowest_plasmon_eV": 14.37, "interband_onset_eV": null, "reflectance_percent": {"450 nm": 47, "550 nm": 46, "633 nm": 49, "650 nm": 48}, "permittivity_at_633_nm": {"ε1": 0.57, "ε2": 15}, "interband_ε2": {"0.5 eV": 65, "0.75 eV": 34, "1 eV": 22, "1.25 eV": 16, "1.5 eV": 11, "2 eV": 15, "3 eV": 12, "5 eV": 9.6}, "colour_CIELAB": {"L*": 74, "a*": 1, "b*": 1, "C*": 1}, "sunlight_absorbed_by_an_opaque_piece_percent": 43, "daylight_through_a_10_nm_film_percent": 30, "width_of_hyperbolic_range_eV": 0.0, "absorption_of_a_small_sphere_in_water_um2_per_um3": {"400 to 700 nm": 18, "700 to 1350 nm": 8.3}, "mean_interband_ε2_from_800_to_2500_nm": 26}, "ground_state": {"method": "r²SCAN", "program": "dft", "energy_above_hull_meV_per_atom": 22, "magnetic_order": "none"}, "notes_on_the_results": {"notes": ["The free electrons' plasma energy is 4.80 eV (5.0 across c and 4.4 along c). The plasmon is given for light polarised across c, where the crystal conducts best. That polarisation's ε₁ first rises through zero at 1.61 eV, but with an ε₂ of 13 that is too damped to count as a plasmon. The lowest zero that is sharp, or has little loss, is the plasmon at 14.37 eV.", "Up to 8 eV, the mean ε₂ of the transitions between bands has a local peak of 15 at 2.0 eV. For light polarised across c, the ε₂ of the transitions between bands is already over 1 at 0.3 eV, the lowest energy that is looked at, so no onset is given. A clear window, in which it stays under 1 just above the plasmon, is looked for only where the plasmon lies under 5 eV.", "At 633 nm, depending on the polarisation, it reflects 49% across c and 47% along c, a contrast of 3 points by the unrounded values.", "The absorption of a small sphere of it in water has no strong, clear peak between 0.5 and 5 eV, but rises to 51 μm² per μm³ by 5 eV. The sphere's plasmon needs ε₁ near −3.5 and a small ε₂.", "From 3.01 eV to 3.35 eV, ε₁ is negative for one polarisation and positive for another, and that is the widest of several such stretches. But to count as hyperbolic it has to be larger in size than ε₂ in both, and no such range is 0.05 eV wide. Within that stretch it comes nearest at 3.20 eV, where ε is −1.4 + 12i across c and 1.4 + 12i along c."]}, "run_times": {"this_property": ["r²SCAN single point with independent-particle optics (10 atoms, 300 k-points, 75-point k-mesh for the optics, 146 bands, k·p interpolation between the k-points): 68 s on 4 vCPUs (AMD EPYC)."]}}